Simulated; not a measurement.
{"formula": "Ni3Pt2Cu3", "space_group": "Pmmm", "property": "magnetic moments under pressure", "method": {"name": "r²SCAN, from cells of slightly less and more volume with the shape and atoms relaxed, at 0 K", "program": "dft", "known_error": "In our tests of r²SCAN on three strongly magnetic metals, the net moment's fall with pressure was within 12% of the measured one in two of them, but three times too small in YFe₂, and in 29 crystals whose d ln m/d ln V was 1 or more, another meta-GGA found no magnetic order in half, and typically differed by a factor of two in the rest."}, "notes": ["The values leave out spin–orbit coupling.", "The remaining notes are on the crystal's structure and ground state.", "r²SCAN can give a metal moments that are too large, or that the real one lacks, and can choose the wrong order."], "values": {"log_moment_slope_with_log_volume": 1.32, "hydrostatic_bulk_modulus_GPa": 204}, "structure": {"cell": {"a": 3.66, "b": 3.632, "c": 7.336}, "sites": [["Ni", "1a", 0, 0, 0], ["Ni", "1c", 0, 0, 0.5], ["Ni", "1f", 0.5, 0.5, 0], ["Pt", "2s", 0.5, 0, 0.2475], ["Cu", "1h", 0.5, 0.5, 0.5], ["Cu", "2r", 0, 0.5, 0.2505]], "relaxed_in": "r²SCAN", "starting_structure": "a calculated one from the Alexandria database"}, "ground_state": {"method": "r²SCAN", "program": "dft", "energy_above_hull_meV_per_atom": 51, "magnetic_order": "ferromagnetic"}, "notes_on_the_results": {"notes": ["With 2% less and more volume (steps of 0.02 in ln V), and the shape and atoms relaxed, in the same magnetic order, the pressure changes by +4.28 and −3.88 GPa, which is a bulk modulus of 204 GPa. Each 1% of volume changes a by 0.35%, b by 0.28% and c by 0.36%.", "The integral of the spin density's size, which is 0.39 μB per atom, changes by −2.99% when squeezed and by +2.29% when stretched, so d ln m/d ln V is 1.32. The net moment changes by −0.073 and +0.054 μB per formula unit."]}, "run_times": {"this_property": ["r²SCAN relaxation in a fixed cell, 8 runs (8 atoms, 900 k-points, spin-polarised): from 23 s (1 step) to 71 s (3 steps) on 16 vCPUs (Intel Xeon), summing to 6.2 min."]}}